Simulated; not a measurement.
{"material": "AgIn with Co on 5 of 10 Ag sites and Pb on 4 of 10 In sites", "family": "alloyed compounds of solder joints and wire bonds", "design": {"compound": "AgIn", "pad_additive": "Co", "pad_percent": 50, "solder_additive": "Pb", "solder_percent": 40}, "method": "r²SCAN with PAW at 550 eV and 0.25 eV of Methfessel–Paxton smearing, on a k-mesh that stands for a block about 54 Å wide (80 Å for cells of up to eight atoms). The cell and atoms are relaxed within their starting symmetry, from a measured structure or a listed one that a learned potential may have relaxed. Additives sit where the learned potential PET-MAD, by relaxing candidates, finds them lowest. The elements and rivals were relaxed beforehand in the same way. Where a crystal has no moments and its bands overlap by under 0.4 eV, its gap is given too, in r²SCAN and HSE06, without spin–orbit coupling.", "check_against_measurements": {"summary": "For plain compounds the change of volume passed its check against diffraction, where differences between two missed by 1.6 percentage points (root mean square, 106 crystals), or 2.1 for those of Fe and Co (19). So did an additive's effect on it in alloys without Fe or Co, missing by 0.8 in 10 series. The heat was compared with calorimetry on 52 crystals, and on 11 additions, whose effects it missed by 3.7 kJ for each mole of atoms, against a bar of 2.5, and the energy above rivals is unchecked.", "properties": {"change of volume": {"bar": "missed, with an error in an additive's effect of 1.01 percentage points in alloys with Fe or Co, the only ones that missed, against a bar of 1 and 1.7 for predicting no change", "least_change_taken_as_resolved": "2.2 percentage points"}, "heat of reaction": {"bar": "missed, with an error in a change of 11 kJ for each mole of atoms, against a bar of 8 and 27 for predicting no change", "least_change_taken_as_resolved": "11.1 kJ/mol of atoms"}}}, "no_result": "The electrons did not reach self-consistency.", "run_times": ["search of arrangements with the learned potential PET-MAD (20 atoms): 204 s on 16 vCPUs (Intel Xeon).", "a step, with no result: 2,990 s on 16 vCPUs (Intel Xeon)."]}